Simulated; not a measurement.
{"formula": "BaCO3", "space_group": "Pnma", "property": "electronic permittivity and Born charges", "method": {"name": "HSE06 perturbation theory, with the ions held, on the structure from r²SCAN", "program": "dft", "known_error": "In our tests of HSE06 on 19 crystals without moments, the electronic permittivity was typically 2% from the measured one, and at worst 35% too low."}, "notes": ["The indices and the reflectance, at normal incidence, hold well below the gap and above the vibrations, and the polarisability is by Clausius and Mossotti's relation. A single permittivity is a mean over directions, and the single index and the reflectance follow from the mean electronic permittivity. The principal indices are listed lowest first, and the birefringence is their spread.", "Tensors have x along a and y in the plane of a and b, and a Born tensor is that of the atom at its site's listed position, with a row for each direction of the field. An element's sites are numbered in the structure's order.", "The structure's stability wasn't tested in HSE06.", "The remaining notes are on the crystal's structure and ground state.", "The gap in r²SCAN is typically 20 to 30% too narrow, by our tests."], "structure": {"cell": {"a": 6.396, "b": 5.332, "c": 8.948}, "sites": [["Ba", "4c", 0.2458, 0.25, 0.0838], ["C", "4c", 0.0823, 0.25, 0.7441], ["O", "4c", 0.0892, 0.25, 0.6001], ["O", "8d", 0.0825, 0.0406, 0.8163]], "relaxed_in": "r²SCAN", "starting_structure": "a measured one from the Crystallography Open Database"}, "values": {"electronic_permittivity": 2.62, "refractive_index": 1.62, "principal_refractive_indices": [1.521, 1.663, 1.667], "birefringence": 0.146, "reflectance_below_the_gap": 0.056, "electronic_polarisability_Å3_per_formula_unit": 6.38, "electronic_permittivity_tensor": [[2.31, 0, 0], [0, 2.78, 0], [0, 0, 2.76]], "born_charges_e": [{"site": "Ba", "mean": 2.66, "tensor": [[2.5, 0, 0.08], [0, 2.76, 0], [-0.06, 0, 2.72]]}, {"site": "C", "mean": 2.07, "tensor": [[0.3, 0, -0.02], [0, 2.96, 0], [-0.05, 0, 2.96]]}, {"site": "O1", "mean": -1.57, "tensor": [[-0.94, 0, -0.13], [0, -1.37, 0], [-0.18, 0, -2.39]]}, {"site": "O2", "mean": -1.58, "tensor": [[-0.93, -0.1, 0.07], [-0.16, -2.18, 0.43], [0.1, 0.44, -1.65]]}]}, "measured": ["The measured refractive index is 1.529, for visible light polarised along a (quoted on the web site rruff.geo.arizona.edu). In this crystal's measurements the axes have been renamed where needed, so that a, b and c should be those of about 6.43, 5.32 and 8.90 Å. The papers and the calculated cell may name them otherwise.", "The measured refractive index is 1.677, for visible light polarised along b (quoted on the web site rruff.geo.arizona.edu). In this crystal's measurements the axes have been renamed where needed, so that a, b and c should be those of about 6.43, 5.32 and 8.90 Å. The papers and the calculated cell may name them otherwise.", "The measured refractive index is 1.676, for visible light polarised along c (quoted on the web site rruff.geo.arizona.edu). In this crystal's measurements the axes have been renamed where needed, so that a, b and c should be those of about 6.43, 5.32 and 8.90 Å. The papers and the calculated cell may name them otherwise.", "An index that is measured with visible or near-infrared light lies above its long-wavelength limit, and the more so the nearer the light is to the gap.", "Measured: refractive index 1.6 (witherite, powder, pigment, direction-averaged).", "Measured: size of the birefringence 0.148 (witherite, at 589 nm, gamma minus alpha).", "Measured: size of the birefringence 0.148 (witherite, single crystal, at 589 nm)."], "ground_state": {"method": "r²SCAN", "program": "dft", "energy_above_hull_meV_per_atom": 0, "magnetic_order": "none"}, "run_times": {"this_property": ["HSE06 single point (20 atoms, 12 k-points): 12 s on 16 vCPUs (AMD EPYC).", "HSE06 DFPT permittivity and Born charges with their ground state (20 atoms, 12 k-points): 4.9 min on 16 vCPUs (AMD EPYC).", "Together these used 81 vCPU-minutes."]}}